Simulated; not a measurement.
{"formula": "Nd2WO6", "space_group": "C2/c", "property": "Bader charges", "method": {"name": "r²SCAN, with Bader's analysis of the density", "program": "our DFT code", "known_error": "In our tests on ten compounds of lanthanides with 4f in the core, our DFT code's charge on the lanthanide was 0.03 to 0.08 e higher than VASP's, and no other element's differed by more."}, "notes": ["Sites are numbered by element in the order of the structure's list, and are given only where an element's atoms differ by 0.05 e or more.", "A Bader charge is not an oxidation state: in a salt it's usually smaller, and in an alloy it also counts how the atoms share the space.", "Our own script averages the atoms' charges, and gives any maximum of the density on a bond between two like atoms of a non-metal or metalloid to those atoms.", "The values leave out spin–orbit coupling.", "The remaining notes are on the crystal's structure and ground state.", "Nd is calculated as trivalent, with its 4f electrons held in the core, so their moment and levels are left out. Its PAW file is pslibrary's, regenerated with an added f projector that was set by agreement with VASP.", "The gap in r²SCAN is usually too narrow, but the 4f levels that are left out, above all Pr's and Tb's, can really lie inside a wide gap, and make the real one narrower still.", "The ground state's values with spin–orbit coupling are our DFT code's without it, plus the changes that VASP finds in r²SCAN, since our DFT code can't add it with our PAW files that hold 4f electrons in the core."], "structure": {"cell": {"a": 16.706, "b": 11.428, "c": 5.547, "beta": 107.68}, "sites": [["Nd", "4e", 0, 0.1093, 0.25], ["Nd", "4e", 0, 0.6311, 0.25], ["Nd", "8f", 0.1742, 0.1156, 0.8849], ["W", "8f", 0.1522, 0.3534, 0.4376], ["O", "8f", 0.0778, 0.2404, 0.58], ["O", "8f", 0.0807, 0.4638, 0.4795], ["O", "8f", 0.0927, 0.0152, 0.0781], ["O", "8f", 0.1054, 0.2801, 0.1337], ["O", "8f", 0.2297, 0.2971, 0.727], ["O", "8f", 0.23, 0.4456, 0.3615]], "relaxed_in": "r²SCAN", "starting_structure": "a calculated one from the Materials Project"}, "values": {"mean_charges_e": {"Nd": 2.26, "W": 3.05, "O": -1.26}, "charges_of_unlike_sites_e": {"Nd1": 2.22, "Nd2": 2.29, "Nd3": 2.26, "O1": -1.37, "O2": -1.17, "O3": -1.4, "O4": -1.21, "O5": -1.23, "O6": -1.19}, "mean_basin_volumes_Å3": {"Nd": 16.2, "W": 9.7, "O": 14.0}}, "ground_state": {"method": "r²SCAN", "program": "our DFT code", "energy_above_hull_meV_per_atom": 0, "magnetic_order_without_4f_moments": "none"}, "run_times": {"this_property": ["Our DFT code, r²SCAN single point with Bader charges (36 atoms, 75 k-points): 31 s on 16 vCPUs (Intel Xeon)."]}}